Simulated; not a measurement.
{"material": "amorphous SiO₂/largely crystalline HfO₂ with an oxide layer of 50% Lu and 50% Sr", "family": "dipole layers between amorphous silica and largely crystalline hafnia", "design": {"dopant": "Sr", "codopant": "Lu", "share": 50}, "added_cations_1e14_per_cm2": {"Lu": 3.63, "Sr": 3.63}, "method": "Learned potentials made this structure. NEP89 quenched the two films, and PET-MAD relaxed them, and then, with every mass set to 25 u, melted the middle of the stack at 5000 K, held it at 3200 K for 4.5 ps, cooled it to 1400 K in 9 ps and then to 100 K, and relaxed it. r²SCAN at 500 eV (PAW, Γ point, dipole correction) then relaxed it for up to 12 steps, towards 0.12 eV/Å. Atoms tagged 0 stayed where the potentials put them, and those tagged 2 moved as one body. The undoped stacks' and crystalline oxides' values were calculated beforehand in the DFT code, with the same PAW files. A threshold shift is the vacuum step of a blank, which is the same stack with a layer of HfO₂, less this stack's.", "check_against_measurements": "This method missed its check: for six elements, differences between mean shifts were 0.32 V off, where 0.25 was allowed and predicting no change gives 0.44. That supports a large change's direction, and not its size. The other quantities are unchecked. No measured shift was compared for Lu. Measured with Sr alone, in other stacks: the most negative of five caps of unknown dose (Kirsch et al., Applied Physics Letters, 2008), whose shifts were 0.25 to 0.6 V in size (Sivasubramani et al., VLSI Symposium 2007).", "limits": "There is no silicon channel, gate metal or fixed charge, and the layer was put at the interface by hand. The potentials have no explicit long-range electrostatics. PET-MAD's energies favour large dipoles more than r²SCAN's do, so it probably exaggerates differences between layers. The slab's free faces can set its gap. The melt's height is fixed by an assumed volume for each oxide, which the added thickness mostly repeats.", "note": "This is one small glass. Its step scatters from glass to glass by 0.6 to 1.2 V, depending on the layer, so only the mean of many is a prediction. A state's shares are as the DFT code divides it among the atoms, and another division would give other shares.", "zero_of_the_shifts": "The blank only adds HfO₂ to HfO₂, which should shift nothing, yet its vacuum step lies 0.26 ± 0.05 V from that of the stack with no layer, for an unknown cause. So the zero of these shifts is unsure by about that much, and those from the blank were mostly more negative than the measured ones.", "threshold_shift_of_all_cells_V": {"mean": -0.801, "standard_error": 0.08, "cells": 128, "mean_from_the_stack_with_no_layer": -0.537}, "r2SCAN": {"vacuum_step_hafnia_less_silica_eV": 0.142, "slab_gap_eV": 3.641, "highest_filled_state_shares": {"O": 0.92, "Si": 0.0, "Hf": 0.02, "Sr": 0.01, "Lu": 0.05}, "lowest_empty_state_shares": {"O": 0.67, "Si": 0.31, "Hf": 0.0, "Sr": 0.01, "Lu": 0.01}, "threshold_shift_V": -1.802, "largest_force_left_eV_per_angstrom": 0.099, "dopants": {"Lu": {"effective_coordination_number": 4.89, "oxygen_bond_angstrom": 2.17, "share_of_its_oxygens_on_Si": 0.31, "share_of_its_oxygens_on_Hf": 0.69}, "Sr": {"effective_coordination_number": 5.59, "oxygen_bond_angstrom": 2.551, "share_of_its_oxygens_on_Si": 0.5, "share_of_its_oxygens_on_Hf": 0.55}}, "Si_O_Si_bridges": 43, "oxygens_on_one_Si": 9, "O_O_bonds": 0}, "structure_from_the_learned_potentials": {"cell_angstrom": [10.5, 10.5, 29.0], "elements": "O O O O O O Si O O O O Si O Si O O O O O O Si Si O O O Si O O Si Si O O Si O O O Si Si O O O Si O Si O Si O O O O O Si Si Si O O Si Si O Si O Si O Si O O O Si O O O Si O Hf Hf O O Hf O Hf Hf O O Hf O O Hf O O O O O Hf Hf Hf O O O O O O Hf O Hf O O O Hf O Hf O Hf Hf Hf O O Hf O O O O O O Hf O O O O O O O O Hf O O O Hf Hf O O Hf Hf O O O Sr Sr Lu Sr O Lu O O O Lu O Sr O O O O Lu", "tags": "011100101001001010101011100101000010110010110100011001110010010011011101122211221122222221111111222122221222111221111121211112221121122121222111111111111111111111", "positions_angstrom": [[5.513, 0.102, 5.518], [9.708, 0.573, 9.775], [7.129, 3.702, 13.593], [5.966, 6.962, 10.478], [1.048, 9.253, 6.282], [4.401, 6.578, 8.406], [4.311, 3.696, 9.57], [0.268, 1.223, 5.477], [5.454, 0.546, 12.402], [9.171, 1.807, 7.463], [7.974, 6.078, 5.349], [0.279, 4.866, 12.401], [6.774, 4.021, 6.327], [9.333, 6.546, 8.091], [8.181, 0.539, 11.913], [2.059, 8.61, 8.596], [7.424, 6.16, 12.383], [5.366, 3.629, 8.409], [9.543, 6.714, 9.712], [2.837, 3.448, 8.969], [5.07, 7.702, 9.377], [8.251, 4.642, 6.128], [4.639, 3.818, 11.05], [5.161, 7.368, 13.21], [1.026, 4.406, 13.741], [6.03, 10.327, 8.532], [4.247, 4.987, 6.364], [6.458, 0.163, 10.021], [10.263, 1.562, 8.616], [2.38, 8.708, 10.16], [8.074, 7.434, 7.536], [4.642, 2.486, 6.11], [9.298, 1.867, 5.843], [9.106, 3.44, 5.406], [0.151, 0.721, 12.31], [2.879, 0.58, 6.017], [6.64, 10.378, 11.626], [8.05, 5.011, 13.325], [4.71, 0.629, 7.992], [7.489, 8.835, 5.422], [3.615, 4.418, 14.416], [4.408, 0.924, 6.402], [9.746, 8.882, 11.27], [1.829, 0.75, 12.06], [7.22, 0.104, 7.479], [2.108, 4.41, 14.983], [5.75, 8.758, 8.295], [9.016, 5.047, 7.517], [2.831, 7.26, 6.461], [2.112, 2.106, 11.169], [2.034, 10.06, 10.957], [1.318, 0.357, 6.398], [1.547, 7.996, 7.188], [1.611, 3.251, 10.149], [1.164, 4.513, 11.073], [8.6, 5.665, 14.708], [7.268, 7.373, 6.103], [4.265, 6.544, 6.784], [6.919, 8.818, 11.952], [5.257, 3.793, 6.796], [1.049, 0.831, 7.934], [6.272, 7.294, 12.087], [5.643, 7.14, 6.142], [7.098, 10.354, 5.867], [2.009, 5.836, 15.763], [1.451, 7.531, 10.754], [0.276, 7.023, 7.471], [9.594, 10.496, 11.273], [1.938, 3.208, 16.053], [0.285, 2.919, 9.303], [8.124, 0.929, 5.205], [10.352, 7.398, 10.963], [2.265, 5.022, 20.032], [0.511, 1.897, 23.364], [0.512, 7.152, 23.362], [5.764, 3.05, 23.786], [5.776, 4.291, 16.32], [5.739, 3.374, 18.193], [9.265, 8.302, 23.787], [9.262, 9.737, 22.258], [0.507, 0.906, 19.684], [3.988, 2.29, 18.038], [2.256, 8.3, 23.788], [7.511, 7.154, 23.367], [7.511, 0.648, 21.778], [4.011, 0.648, 21.776], [2.262, 4.486, 22.266], [5.762, 8.301, 23.795], [9.262, 5.86, 23.736], [5.769, 4.661, 20.005], [7.616, 4.528, 18.103], [0.689, 7.458, 18.312], [5.534, 8.74, 18.087], [2.198, 8.919, 18.106], [7.426, 0.776, 19.672], [9.265, 7.261, 20.036], [7.515, 3.374, 21.971], [4.012, 5.899, 21.78], [0.515, 5.891, 21.783], [9.188, 9.363, 16.372], [0.513, 3.365, 21.973], [4.011, 7.15, 23.367], [5.759, 0.61, 23.732], [2.26, 9.735, 22.257], [2.25, 2.128, 19.9], [0.511, 8.615, 21.964], [2.264, 5.858, 23.737], [5.763, 4.49, 22.261], [5.796, 1.999, 19.828], [4.001, 0.904, 19.64], [9.269, 4.707, 20.174], [5.761, 9.738, 22.263], [9.265, 4.488, 22.265], [7.693, 6.005, 19.605], [3.629, 7.532, 18.527], [9.167, 1.909, 19.573], [2.182, 3.416, 18.25], [5.649, 9.959, 20.086], [2.26, 3.047, 23.794], [7.237, 1.803, 17.708], [4.012, 3.373, 21.976], [7.491, 9.681, 18.359], [5.623, 7.163, 16.638], [4.216, 6.011, 19.675], [2.04, 9.004, 16.168], [9.26, 0.607, 23.731], [4.012, 8.622, 21.978], [0.511, 0.641, 21.779], [5.992, 7.163, 19.465], [0.426, 4.597, 18.103], [7.51, 5.9, 21.783], [0.713, 2.022, 17.951], [9.35, 8.694, 18.506], [9.262, 3.049, 23.791], [5.76, 5.859, 23.735], [9.242, 1.924, 15.757], [7.512, 1.904, 23.36], [0.354, 5.896, 19.637], [7.511, 8.622, 21.976], [2.26, 0.605, 23.729], [4.011, 1.9, 23.362], [7.682, 0.225, 16.341], [2.247, 10.006, 20.089], [5.946, 9.736, 16.354], [3.944, 10.066, 18.091], [4.713, 9.54, 14.272], [0.142, 7.3, 15.739], [4.186, 5.734, 16.113], [1.019, 0.785, 15.847], [0.446, 10.033, 18.205], [7.272, 5.84, 16.376], [7.108, 0.766, 14.526], [10.352, 6.446, 12.297], [3.928, 4.818, 18.058], [9.297, 3.06, 17.791], [9.308, 4.15, 12.542], [4.861, 2.795, 13.237], [2.584, 0.701, 13.441], [3.967, 8.486, 10.283], [9.283, 9.973, 20.166], [8.349, 6.996, 17.765], [8.472, 2.051, 13.803]]}, "structure_after_r2SCAN": {"cell_angstrom": [10.5, 10.5, 29.0], "elements": "O O O O O O Si O O O O Si O Si O O O O O O Si Si O O O Si O O Si Si O O Si O O O Si Si O O O Si O Si O Si O O O O O Si Si Si O O Si Si O Si O Si O Si O O O Si O O O Si O Hf Hf O O Hf O Hf Hf O O Hf O O Hf O O O O O Hf Hf Hf O O O O O O Hf O Hf O O O Hf O Hf O Hf Hf Hf O O Hf O O O O O O Hf O O O O O O O O Hf O O O Hf Hf O O Hf Hf O O O Sr Sr Lu Sr O Lu O O O Lu O Sr O O O O Lu", "tags": "011100101001001010101011100101000010110010110100011001110010010011011101122211221122222221111111222122221222111221111121211112221121122121222111111111111111111111", "positions_angstrom": [[5.513, 0.102, 5.518], [9.673, 0.551, 9.727], [7.194, 3.712, 13.21], [5.904, 6.91, 10.431], [1.048, 9.253, 6.282], [4.401, 6.578, 8.406], [4.339, 3.443, 9.594], [0.268, 1.223, 5.477], [5.252, 0.33, 12.374], [9.171, 1.807, 7.463], [7.974, 6.078, 5.349], [0.278, 4.859, 12.155], [6.774, 4.021, 6.327], [9.333, 6.546, 8.091], [8.09, 0.477, 11.838], [2.059, 8.61, 8.596], [7.51, 6.239, 12.188], [5.366, 3.629, 8.409], [9.561, 6.721, 9.701], [2.837, 3.448, 8.969], [5.043, 7.711, 9.363], [8.251, 4.642, 6.128], [4.721, 3.287, 11.052], [5.131, 7.124, 13.153], [0.867, 4.129, 13.446], [6.03, 10.327, 8.532], [4.247, 4.987, 6.364], [6.407, 0.159, 10.024], [10.263, 1.562, 8.616], [2.382, 8.765, 10.146], [8.074, 7.434, 7.536], [4.642, 2.486, 6.11], [9.298, 1.867, 5.843], [9.106, 3.44, 5.406], [0.053, 0.734, 12.238], [2.879, 0.58, 6.017], [6.527, 10.314, 11.634], [8.124, 4.983, 12.959], [4.71, 0.629, 7.992], [7.489, 8.835, 5.422], [3.531, 4.326, 13.805], [4.408, 0.924, 6.402], [9.696, 8.87, 11.256], [1.739, 0.796, 11.975], [7.22, 0.104, 7.479], [2.102, 4.265, 14.531], [5.75, 8.758, 8.295], [9.016, 5.047, 7.517], [2.831, 7.26, 6.461], [1.956, 2.182, 11.154], [1.987, 10.154, 10.834], [1.318, 0.357, 6.398], [1.547, 7.996, 7.188], [1.589, 3.303, 10.073], [1.236, 4.673, 10.854], [8.766, 5.517, 14.351], [7.268, 7.373, 6.103], [4.265, 6.544, 6.784], [6.844, 8.757, 11.912], [5.257, 3.793, 6.796], [1.049, 0.831, 7.934], [6.235, 7.235, 12.022], [5.643, 7.14, 6.142], [7.098, 10.354, 5.867], [2.019, 5.73, 15.238], [1.455, 7.614, 10.777], [0.276, 7.023, 7.471], [9.506, 10.472, 11.217], [2.064, 3.09, 15.625], [0.249, 2.946, 9.256], [8.124, 0.929, 5.205], [10.361, 7.423, 10.946], [2.302, 4.91, 19.465], [0.543, 1.786, 22.797], [0.544, 7.041, 22.796], [5.796, 2.94, 23.219], [5.756, 4.168, 15.71], [5.748, 3.306, 17.659], [9.297, 8.191, 23.22], [9.294, 9.626, 21.692], [0.547, 0.81, 19.143], [4.022, 2.213, 17.494], [2.288, 8.189, 23.222], [7.543, 7.043, 22.8], [7.543, 0.537, 21.211], [4.043, 0.537, 21.209], [2.294, 4.376, 21.699], [5.794, 8.191, 23.228], [9.294, 5.749, 23.169], [5.8, 4.57, 19.456], [7.59, 4.479, 17.547], [0.723, 7.394, 17.764], [5.569, 8.677, 17.575], [2.243, 8.831, 17.57], [7.447, 0.713, 19.133], [9.297, 7.177, 19.475], [7.547, 3.263, 21.404], [4.043, 5.788, 21.214], [0.546, 5.78, 21.216], [9.224, 9.344, 15.791], [0.545, 3.254, 21.406], [4.043, 7.039, 22.8], [5.79, 0.499, 23.166], [2.292, 9.624, 21.69], [2.313, 2.028, 19.386], [0.543, 8.504, 21.397], [2.296, 5.747, 23.17], [5.795, 4.38, 21.694], [5.808, 1.921, 19.299], [4.031, 0.818, 19.089], [9.306, 4.605, 19.572], [5.793, 9.628, 21.696], [9.297, 4.378, 21.698], [7.721, 5.936, 19.063], [3.65, 7.493, 18.078], [9.188, 1.805, 19.068], [2.245, 3.355, 17.765], [5.672, 9.861, 19.509], [2.291, 2.936, 23.227], [7.239, 1.749, 17.209], [4.044, 3.262, 21.41], [7.536, 9.622, 17.813], [5.6, 7.1, 16.149], [4.256, 5.923, 19.119], [2.158, 8.862, 15.601], [9.292, 0.496, 23.164], [4.044, 8.511, 21.411], [0.543, 0.53, 21.212], [6.032, 7.077, 18.921], [0.48, 4.56, 17.536], [7.542, 5.79, 21.216], [0.741, 1.99, 17.492], [9.391, 8.621, 17.952], [9.294, 2.939, 23.224], [5.792, 5.749, 23.168], [9.331, 1.904, 15.392], [7.544, 1.793, 22.793], [0.392, 5.82, 19.076], [7.543, 8.511, 21.409], [2.292, 0.494, 23.162], [4.042, 1.789, 22.795], [7.682, 0.188, 15.85], [2.28, 9.896, 19.518], [5.981, 9.67, 15.811], [3.97, 10.007, 17.5], [4.275, 9.298, 14.139], [0.156, 7.202, 15.205], [4.212, 5.676, 15.45], [0.972, 0.688, 15.438], [0.499, 9.963, 17.626], [7.264, 5.78, 15.862], [7.083, 1.065, 14.188], [10.416, 6.46, 12.269], [3.98, 4.77, 17.482], [9.336, 3.047, 17.355], [9.299, 4.195, 12.025], [5.062, 2.55, 13.484], [2.47, 0.644, 13.349], [3.964, 8.53, 10.274], [9.34, 9.867, 19.6], [8.37, 6.945, 17.204], [8.623, 2.13, 13.468]]}, "run_times": ["melt and quench of 2 cells with the learned potential PET-MAD, 64 runs (162 atoms): 1,963 to 6,374 s each on 4 vCPUs (AMD EPYC, Intel Xeon).", "r²SCAN relaxation, 128 runs (162 atoms): 132 to 959 s each on 16 vCPUs (AMD EPYC, Intel Xeon).", "HSE06 single point, 4 runs (162 atoms): 443 to 1,154 s each on 16 vCPUs (AMD EPYC, Intel Xeon)."]}